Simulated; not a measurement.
{"formula": "Rb2SrCl6", "space_group": "C2/m", "property": "band gap", "method": {"name": "HSE06, without phonons or spin–orbit coupling, but for the values that name the coupling", "program": "dft"}, "notes": ["HSE06's band edges were sought on its k-mesh, at points where the ground state's bands lie at or near their edges, and where its own levels pointed to a narrower gap. So a place that symmetry doesn't fix is usually taken from those bands, and is only rough.", "Coordinates of k are in the reciprocal axes of the conventional cell."], "structure": {"cell": {"a": 14.741, "b": 4.492, "c": 8.978, "beta": 109.41}, "sites": [["Rb", "4i", 0.2093, 0, 0.7018], ["Sr", "2a", 0, 0, 0], ["Cl", "4i", 0.1406, 0, 0.3088], ["Cl", "4i", 0.3811, 0, 0.0517], ["Cl", "4i", 0.4672, 0, 0.3787]], "relaxed_in": "r²SCAN+rVV10", "starting_structure": "a calculated one from the Alexandria database"}, "values": {"band_gap_eV": 4.2, "gap_type": "indirect, but nearly direct", "valence_top_at": "Γ", "conduction_bottom_at": "near k = (0.26, 0, −0.36)", "least_direct_gap_eV": 4.22, "least_direct_gap_at": "near k = (0.25, 0, −0.29)", "band_gap_with_spin_orbit_eV": 4.17}, "ground_state": {"method": "r²SCAN+rVV10", "program": "dft", "energy_above_hull_meV_per_atom": 66, "band_gap_eV": 3.14, "magnetic_order": "none"}, "notes_on_the_results": {"notes": ["At their nearest, the two edges' k-points lie 0.25 Å⁻¹ apart.", "The gap with spin–orbit coupling is HSE06's, less the 0.03 eV that the coupling takes from the gap in r²SCAN on this structure.", "The remaining notes are on the crystal's structure and ground state.", "The crystal's relaxation began in space group P-1 with 9 atoms in the primitive cell, and ended within 0.03 Å of the higher symmetry of space group C2/m."], "on_the_method": {"known_error": "In our tests on ten ionic halides to which it gave 4 to 6 eV, HSE06 was 1.1 to 2.6 eV narrower than the measured band gap."}}, "run_times": {"this_property": ["HSE06 single point with band energies (9 atoms, 24 k-points, bands at 6 k-points): 18 s on 16 vCPUs (Intel Xeon).", "r²SCAN single point (9 atoms, 36 k-points): 9 s on 4 vCPUs (Intel Xeon).", "r²SCAN single point (9 atoms, 160 k-points): 11 s on 16 vCPUs (Intel Xeon).", "r²SCAN single point with band energies (9 atoms, 36 k-points, bands at 134 k-points): 7 s on 16 vCPUs (Intel Xeon).", "r²SCAN single point with band energies (9 atoms, 36 k-points, bands at 44 k-points): 19 s on 4 vCPUs (Intel Xeon).", "r²SCAN+SOC single point with band energies (9 atoms, 36 k-points, with a search for the band edges over many further k-points): 10 s on 16 vCPUs (Intel Xeon).", "Together these used 14 vCPU-minutes.", "Of these, the runs added for a study of the band edges with spin–orbit coupling (methods run: r²SCAN, r²SCAN+SOC) used 9.3 vCPU-minutes.", "A calculation may also rest on runs that weren't added for it."]}}